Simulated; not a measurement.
{"formula": "Li3Ag3P2S8", "space_group": "P1", "property": "spin–orbit splittings at the band edges", "method": {"name": "r²SCAN with spin–orbit coupling", "program": "dft", "known_error": "In our tests on 11 semiconductors with no atom heavier than tellurium, r²SCAN's split-off energies were typically 5% under the measured ones (in Carrier and Wei, arXiv:cond-mat/0403409), while its gaps are usually too narrow, and its spin splittings have had only one test against measurement (Sakano et al., arXiv:1205.3005)."}, "notes": ["The bands, and so the gap, were made self-consistent with spin–orbit coupling, with no atom moved.", "The remaining notes are on the crystal's structure and ground state.", "r²SCAN puts Cu's and Ag's filled d levels too high, so such a compound's gap is typically 0.6 to 1.1 eV too narrow, and can close."], "structure": {"cell": {"a": 6.412, "b": 6.635, "c": 7.706, "alpha": 89.82, "beta": 89.88, "gamma": 89.76}, "sites": [["Li", "1a", 0, 0, 0], ["Li", "1a", 0.0028, 0.9939, 0.4897], ["Li", "1a", 0.5059, 0.6223, 0.5012], ["Ag", "1a", 0.5, 0.1545, 0.2443], ["Ag", "1a", 0.5162, 0.6159, 0.9873], ["Ag", "1a", 0.989, 0.4504, 0.7387], ["P", "1a", -0.0012, 0.4931, 0.247], ["P", "1a", 0.4929, 0.1185, 0.7418], ["S", "1a", 0.3178, 0.5007, 0.2548], ["S", "1a", 0.3797, 0.9804, 0.9618], ["S", "1a", 0.3827, 0.9696, 0.527], ["S", "1a", 0.3876, 0.4108, 0.735], ["S", "1a", 0.8131, 0.1043, 0.7438], ["S", "1a", 0.882, 0.6424, 0.4602], ["S", "1a", 0.8946, 0.2008, 0.246], ["S", "1a", 0.9026, 0.6414, 0.0253]], "relaxed_in": "r²SCAN", "starting_structure": "a guess, made by putting other elements into another crystal's structure, and relaxing or resizing it with learned potentials"}, "values": {"r²SCAN_gap_without_the_coupling_eV": 2.56, "r²SCAN_gap_with_the_coupling_eV": 2.55, "valence_top_at": "Γ", "conduction_bottom_at": "Γ", "valence_spin_splitting_meV": 4, "valence_spin_splitting_coefficient_α_eV_Å": 0.08, "conduction_spin_splitting_meV": 0, "conduction_spin_splitting_coefficient_α_eV_Å": "under 0.05"}, "ground_state": {"method": "r²SCAN", "program": "dft", "energy_above_hull_meV_per_atom": 1, "magnetic_order": "none"}, "notes_on_the_results": {"notes": ["Without the coupling, neither edge is a threefold level that lies clear of the other bands, so no split-off energy is given.", "Spins at the valence edge: the band's two branches lie 3.9 meV apart. The edge lies 0.025 Å⁻¹ from Γ, where time reversal makes them meet, and under 1 meV higher than the band there. Near Γ they part by 2αk, with a linear coefficient α of 0.08 eV Å roughly along [3 3 1], under 0.05 roughly along [1 −1 0], and next to nothing at right angles to both. The spins mix Rashba's pattern with Dresselhaus's. Their component along any one axis makes up at most 83% of their squared length, with each direction of k weighted by its splitting squared. Rashba's pattern makes up 28% of the spins' squared length, with the same weights.", "Spins at the conduction edge: the band's two branches lie within 1 meV of each other. Near Γ they have no splitting that is linear in k, or one with a coefficient under 0.05 eV Å. The fit gives about 0.011, which is too small to be resolved here."]}, "run_times": {"this_property": ["r²SCAN+SOC single point with band energies (16 atoms, 36 k-points, with a search for the band edges over many further k-points): 1.9 min on 16 vCPUs (Intel Xeon)."]}}